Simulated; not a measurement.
{"formula": "CoAu2F8", "space_group": "C2/m", "property": "Bader charges", "method": {"name": "r²SCAN+U+rVV10 (U = 2.3 eV on Co), with Bader's analysis of the density", "program": "our DFT code", "known_error": "In our tests on over 100 crystals, our DFT code's and VASP's mean charges of an element differed by 0.01 e in the median, and by about 0.3 e at most, in perchlorates, where our DFT code's match a calculation with all the electrons."}, "notes": ["Sites are numbered by element in the order of the structure's list, and are given only where an element's atoms differ by 0.05 e or more.", "A Bader charge is not an oxidation state: in a salt it's usually smaller, and in an alloy it also counts how the atoms share the space.", "Our own script averages the atoms' charges, and gives any maximum of the density on a bond between two like atoms of a non-metal or metalloid to those atoms.", "Electrons between the atoms, as in an electride, count as an atom's unless the density has a maximum there.", "The values leave out spin–orbit coupling.", "The remaining notes are on the crystal's structure and ground state.", "r²SCAN+U+rVV10 can choose the wrong magnetic order, or give one to a crystal that really has none."], "caution": "The crystal's structure or ground state is in some doubt; see the notes after the results.", "values": {"mean_charges_e": {"Co": 1.97, "Au": 1.41, "F": -0.6}, "charges_of_unlike_sites_e": {"F1": -0.62, "F2": -0.56, "F3": -0.61}, "mean_basin_volumes_Å3": {"Co": 7.6, "Au": 16.2, "F": 12.6}}, "structure": {"cell": {"a": 10.289, "b": 6.798, "c": 4.195, "beta": 105.75}, "sites": [["Co", "2a", 0, 0, 0], ["Au", "4i", 0.3633, 0, 0.7558], ["F", "4i", 0.1079, 0, 0.7382], ["F", "4i", 0.3676, 0, 0.2625], ["F", "8j", 0.1296, 0.2111, 0.2492]], "relaxed_in": "r²SCAN+U+rVV10 (U = 2.3 eV on Co)", "starting_structure": "a calculated one from the Alexandria database"}, "ground_state": {"method": "r²SCAN+U+rVV10", "program": "our DFT code", "energy_above_hull_meV_per_atom": 131, "magnetic_order": "ferromagnetic", "kind_of_order_is_decided_in_this_method": false}, "notes_on_the_results": {"notes": ["The remaining notes are on the crystal's structure and ground state.", "The crystal lies 131 meV per atom above another structure of this formula, one built by analogy with a form of NiAu₂F₈, in space group P2_1/c.", "The magnetic order is undecided, since the lowest states are too close to rank with confidence.", "The crystal comes out as a metal with its U, which suits insulators: a U favours moments, and an order of charges or orbitals that would open a gap can be missed."]}, "run_times": {"this_property": ["Our DFT code, r²SCAN+U+rVV10 single point with Bader charges (11 atoms, 640 k-points, spin-polarised): 37 s on 16 vCPUs (AMD EPYC)."]}}